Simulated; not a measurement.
{"step": "CoH(PF3)2* → Co(PF3)2* + H*", "face": "CoSi(100)", "about": "Part of a network of reactions for the thermal atomic layer deposition of CoSi on itself. The slab was cut from the crystal at rev-vdW-DF2's lattice (a = 4.419 Å), and is 7.5 Å thick, with its lowest 50% of atoms held and Co and Si outermost. In rev-vdW-DF2 it had the lowest surface energy, by only 1 to 3%, of 29 endings of 6 low-index faces that aren't polar, each in its smallest cell, at chemical potentials midway between those of the film's equilibria with its two neighbouring solids. In rev-vdW-DF2's tests of this slab with Cl, CO and an adatom, a finer k-mesh than the energies' moved an energy of adsorption by up to 0.008 eV (0.5%), a wider cell (where the site was the same) by 0.005 eV (0.3%), and more held layers by 0.01 eV (0.7%), where the percentages are of those energies' mean size. The clean slab has no moment in rev-vdW-DF2, but r²SCAN+rVV10 has a magnetic state that is 20 meV an atom lower, which isn't used.", "method": "Plane-wave PAW DFT in our DFT code. rev-vdW-DF2 made the structures and vibrations, from starts that learned potentials proposed, and r²SCAN+rVV10, optB88-vdW and RPBE are single points on those structures. optB88-vdW is close kin to rev-vdW-DF2, so their agreement shows little, and RPBE has no dispersion, so it binds large fragments too weakly. A star marks what is adsorbed. Each fragment is alone in its cell on a clean face, where a film that grows is crowded and rough. Energies are electronic, with no zero-point energy unless they say so. The slab is Co48Si48, with its lowest 48 atoms held, in a cell of 1.17 nm² by 25 Å, with a dipole correction. Its k-mesh is 2×2 shifted for structures and 3×3 for energies, which are extrapolated from a Gaussian smearing of 0.2 eV. Each energy had a search for lower electronic states. rev-vdW-DF2's also tested for a magnet, and the other methods have spin only where it found one. Wavenumbers are with the slab held still, so by the reduced mass the stretch of a bond to one of its atoms is too low, by up to about half where that atom is much the lighter. Reactants and products are each at their lowest found, and apart, from runs that aren't among those timed here. Atoms count as bonded within 1.22 times the sum of their covalent radii plus 0.1 Å, and hollows of different stacking aren't told apart.", "search": "The learned potential PET-MAD began 18 scans and 40 guesses with the bonds half made, and refined the lowest, which it also tried at 24 other places. Another learned potential climbed from 32 copies of the lowest tops. DFT tried 3 of the lowest paths, and a lower one may exist. Moves between sites and conformers are taken to be faster than the step. One calculator jumped between all these structures, which is the likely cause of any warning on its trajectory's energy.", "known_errors": ["Against 15 barriers of small molecules on Ru, Rh, Ir and NiAl, derived from measurements (three are those of functionals that match molecular beams, one of them RPBE), the mean absolute error was 0.41 eV (46% of the mean size) in rev-vdW-DF2, 0.50 (55%) in r²SCAN+rVV10, 0.35 (39%) in optB88-vdW and 0.16 (18%) in RPBE. On average rev-vdW-DF2 put the 7 from the gas 0.56 eV (77%) too low, the 5 splittings on the surface 0.29 eV (31%) too low and the 3 recombinations 0.28 eV (22%) too high. In rev-vdW-DF2, 29 differences between them of over 0.2 eV (0.87 on average) were 58% off, and 86% had the right sign. So rev-vdW-DF2 missed our pass mark (0.2 eV and 25%, with differences under 50% off and 85% right in sign). RPBE met it. Trends between faces are barely tested. No measured case had a halogen, a precursor or a large ligand, or was on Mo or a silicide.", "In all 26 whole reactions that were checked against tabulated enthalpies (of metal halides, carbonyls and RuO₄), all four methods put the way from the gaseous precursor to the film too far uphill, by a mean 1.6 to 1.9 eV a molecule (47% to 57% of the mean size). Their spread doesn't show this error, and how it's shared among the steps is unknown.", "A random 162 steps were searched again on PET-MAD alone, about three times as hard and from another seed. In rev-vdW-DF2 its top was over 0.1 eV lower (about 14% of a typical barrier) in 24, and that much higher in 11. Only 10 of the lower ones were converged saddles that lead to the products, and those were at most 0.5 eV lower.", "As a test of the program alone, VASP made r²SCAN+rVV10 single points on the same structures for 1099 steps of smaller fragments without spin. Its barriers differed from our DFT code's by a mean 0.004 eV (0.6% of their mean size), and by at most 0.03."], "outcome": "The top is a saddle that was converged on DFT's forces, with a negative curvature along its mode. DFT relaxations from its two sides gave the structures before and after it. Those could stop at 0.05 eV/Å, so either may be a shelf and no true minimum.", "top_above_the_reactants_eV": {"rev-vdW-DF2": 0.44, "r²SCAN+rVV10": 0.49, "optB88-vdW": 0.43, "RPBE": 0.44, "range": "0.06 eV, 13% of their mean size (0.06 eV without RPBE)"}, "reaction_energy_eV": {"rev-vdW-DF2": 0.19, "r²SCAN+rVV10": 0.13, "optB88-vdW": 0.2, "RPBE": 0.08, "range": "0.12 eV, 80% of their mean size (0.07 eV without RPBE)", "signs": "agree"}, "rates": {"about": "By transition-state theory, at kT/h over the highest in free energy of the top and the two sides, with no tunnelling, diffusion or count of equivalent paths. Where two fragments meet, a constant is per site, and is to be multiplied by both coverages. The adsorbate's atoms vibrate harmonically on a rigid slab, with imaginary modes and those under 50 cm⁻¹ raised to that, which understates the entropy of what is loosely bound.", "°C": [200, 300, 400], "forward": {"rev-vdW-DF2_zero_point_change_to_the_top_eV": -0.05, "rev-vdW-DF2_prefactor_over_the_top_at_300_°C_per_s": "1.5e+13", "log10_rate_constant_per_s": {"rev-vdW-DF2": [8.9, 9.7, 10.3], "r²SCAN+rVV10": [8.4, 9.3, 10.0], "optB88-vdW": [9.1, 9.9, 10.4], "RPBE": [9.0, 9.8, 10.4], "range": [0.7, 0.6, 0.4], "range_without_RPBE": [0.7, 0.6, 0.4]}}, "backward": {"rev-vdW-DF2_zero_point_change_to_the_top_eV": -0.03, "rev-vdW-DF2_prefactor_over_the_top_at_300_°C_per_s": "9.1e+12", "log10_rate_constant_per_s": {"rev-vdW-DF2": [10.5, 11.0, 11.3], "r²SCAN+rVV10": [9.4, 10.1, 10.5], "optB88-vdW": [10.7, 11.2, 11.5], "RPBE": [9.4, 10.1, 10.5], "range": [1.3, 1.1, 1.0], "range_without_RPBE": [1.3, 1.1, 1.0]}}}, "in_rev-vdW-DF2": {"apart": {"CoH(PF3)2*": "Co to 3 Co and 2 Si; H to 1 Co", "Co(PF3)2*": "Co to 3 Co and 2 Si; P to 1 Co (×2)", "H*": "H to 1 Co and 1 Si"}, "along_the_path": {"before": {"eV_against_the_top_on_the_structures_mesh": -0.45, "parting_Co1–H10_Å": 1.65, "bonded": "Co to 3 Co and 2 Si; H to 1 Co"}, "top": {"eV_against_the_top_on_the_structures_mesh": 0.0, "parting_Co1–H10_Å": 2.92, "bonded": "Co to 3 Co and 2 Si; H to 1 Co"}, "after": {"eV_against_the_top_on_the_structures_mesh": -0.08, "parting_Co1–H10_Å": 3.48, "bonded": "Co to 2 Co and 2 Si; P to 1 Co; H to 1 Co and 1 Si"}}, "at_the_top": {"bonds_to_the_slab_Å": {"Co1–Si(s)": [2.21, 2.29], "Co1–Co(s)": [2.6, 2.68, 2.81], "H10–Co(s)": [1.52]}, "own_bonds_Å": {"Co1–P3": 2.06, "F2–P3": 1.6, "P3–F4": 1.59, "P3–F5": 1.59, "Co1–P7": 2.08, "F6–P7": 1.58, "P7–F8": 1.62, "P7–F9": 1.58}, "bader_charge_e": -0.64, "bader_charges_e": {"Co1": -0.21, "F2": -0.8, "P3": 2.26, "F4": -0.79, "F5": -0.8, "F6": -0.79, "P7": 2.28, "F8": -0.81, "F9": -0.79}, "work_function_eV": {"clean": 4.79, "with_it": 5.29}, "d_band_centre_of_the_bonded_atoms_when_clean_eV": -1.15, "largest_move_of_a_slab_atom_Å": 0.2, "wavenumbers_cm-1": "377i 28 32 47 57 57 87 101 130 146 177 185 217 262 316 319 329 335 349 366 373 491 499 689 757 781 786 820 838 1782", "structure_Å": "Co1 0.00 0.00 1.27; F2 2.77 0.88 2.66; P3 1.54 -0.14 2.63; F4 1.17 0.04 4.17; F5 2.36 -1.48 2.83; F6 -2.01 -0.73 3.62; P7 -1.54 0.39 2.61; F8 -3.03 0.90 2.22; F9 -1.29 1.54 3.67; H10 -0.61 -2.85 1.47; Co(s) -1.44 0.09 -0.89; Si(s) 0.71 -0.85 -0.74; Si(s) 0.13 1.88 0.12; Co(s) 2.28 0.68 0.04; Co(s) -0.81 -2.38 0.03"}}, "doubts": ["Some of these results are doubtful; see the notes after them."], "notes_on_the_results": {"doubts": ["Co(PF3)2* has a moment, but r²SCAN+rVV10 would make the whole slab a magnet. So that method ran without spin, and its energy includes rev-vdW-DF2's change with spin, of -0.09 eV.", "Co(PF3)2* is 0.27 eV higher in rev-vdW-DF2 in the lowest pose found with no bond past the usual limit."]}, "run_times": ["a search for a fragment's poses with the learned potential PET-MAD (106 atoms): 1,039 s on 16 vCPUs (AMD EPYC).", "a search for a step's saddles with the learned potential PET-MAD (106 atoms): 2,388 s on 16 vCPUs (Intel Xeon).", "rev-vdW-DF2 search for a saddle and its ends in our DFT code, with the learned potential PET-MAD choosing the steps, 2 runs (106 atoms): 1,045 to 3,933 s each on 16 vCPUs (AMD EPYC, Intel Xeon).", "rev-vdW-DF2 relaxation of a slab in our DFT code (96 atoms): 26 s on 16 vCPUs (AMD EPYC).", "rev-vdW-DF2 single point on a slab in our DFT code, with a search for lower electronic states, 3 runs (96 to 106 atoms): 18 to 1,100 s each on 16 vCPUs (AMD EPYC, Intel Xeon).", "r²SCAN+rVV10 single point on a slab in our DFT code, with a search for lower electronic states, 2 runs (96 to 106 atoms): 173 to 262 s each on 16 vCPUs (AMD EPYC, Intel Xeon).", "optB88-vdW single point on a slab in our DFT code, with a search for lower electronic states, 2 runs (96 to 106 atoms): 42 to 72 s each on 16 vCPUs (AMD EPYC, Intel Xeon).", "RPBE single point on a slab in our DFT code, with a search for lower electronic states, 2 runs (96 to 106 atoms): 36 to 47 s each on 16 vCPUs (AMD EPYC).", "searches for saddles and their ends with a learned potential, and not DFT (106 atoms): 23 s on one shared H100.", "rev-vdW-DF2 force constants of an adsorbate by finite differences in our DFT code, 2 runs (106 atoms): 752 to 857 s each on 16 vCPUs (AMD EPYC, Intel Xeon)."]}